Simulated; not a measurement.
{"formula": "CsHBrF", "space_group": "Pm", "property": "Bader charges", "method": {"name": "r²SCAN+rVV10, with Bader's analysis of the density", "program": "our DFT code", "known_error": "In our tests on over 100 crystals, our DFT code's and VASP's mean charges of an element differed by 0.01 e in the median, and by about 0.3 e at most, in perchlorates, where our DFT code's match a calculation with all the electrons."}, "notes": ["A Bader charge is not an oxidation state: in a salt it's usually smaller, and in an alloy it also counts how the atoms share the space.", "Our own script averages the atoms' charges, and gives any maximum of the density on a bond between two like atoms of a non-metal or metalloid to those atoms.", "The remaining notes are on the crystal's structure and ground state.", "The gap of a halide in r²SCAN+rVV10 is typically 25 to 35% too narrow, by our tests."], "caution": "The crystal's structure or ground state is in some doubt; see the notes after the results.", "values": {"mean_charges_e": {"Cs": 0.88, "H": 0.67, "Br": -0.75, "F": -0.8}, "mean_basin_volumes_Å3": {"Cs": 37.1, "H": 1.6, "Br": 41.9, "F": 17.3}}, "structure": {"cell": {"a": 5.768, "b": 4.194, "c": 4.34, "beta": 107.52}, "sites": [["Cs", "1a", 0, 0, 0], ["H", "1b", 0.3433, 0.5, 0.5489], ["Br", "1b", 0.6054, 0.5, 0.3462], ["F", "1b", 0.1848, 0.5, 0.5913]], "relaxed_in": "r²SCAN+rVV10", "starting_structure": "a calculated one from the Alexandria database"}, "ground_state": {"method": "r²SCAN+rVV10", "program": "our DFT code", "energy_above_hull_meV_per_atom": 19, "magnetic_order": "none"}, "notes_on_the_results": {"notes": ["The basins leave out 2% of the cell, where the density is under 0.001 electrons per bohr³.", "The remaining notes are on the crystal's structure and ground state.", "The crystal's relaxation moved far from the starting structure.", "The crystal's strongest bonds, judged by their lengths, formed layers before its relaxation, and now form a three-dimensional network."]}, "run_times": {"this_property": ["Our DFT code, r²SCAN+rVV10 single point with Bader charges (4 atoms, 420 k-points): 24 s on 4 vCPUs (Intel Xeon)."]}}